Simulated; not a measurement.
{"material": "amorphous La₀.₅Y₀.₅O₁.₀₉N₀.₂₇ on 4H-SiC", "family": "amorphous insulators on GaN and silicon carbide", "design": {"channel": "4H-SiC", "host": "La", "guest": "Y", "share": 0.5, "nitrogen": 0.2}, "what": "one periodic stack of amorphous La₀.₅Y₀.₅O₁.₀₉N₀.₂₇ and 4H-SiC(0001), with two interfaces", "formula": "La19Y19C120H24N12O51Si120", "method": "Quenched from the melt with the learned potential PET-MAD, and partly relaxed in r²SCAN with the channel's inner planes held. The barriers use this stack's line-up, HSE06 edges for the channel, and dielectric-dependent PBE0 edges for the vibrating glass. The channel is two mirrored halves, whose backs are capped with hydrogen and face each other across a gap.", "check_against_measurements": {"summary": "Barriers for holes were compared with 18 photoemission values from three groups, mostly of simple oxides on GaN. A change of insulator within one group's values was 0.63 eV off, against 1.03 eV for predicting no change, but among the metal oxides alone it was hardly better than predicting no change. Barriers for electrons failed the same check (1.6 eV off, no better than no change), and oxynitrides, the interface's own dipole and the other properties are unchecked.", "properties": {"barrier for holes": {"bar": "missed, with an error in a change of 0.63 eV, where 0.5 was allowed and predicting no change gives 1.03", "least_change_taken_as_resolved": "0.65 eV"}}, "failed": {"barrier for electrons": "an error in a change of 1.63 eV, against a bar of 0.50 and 1.60 for predicting no change"}}, "known_limit": "Against 12 measured cases on GaN and SiC, ten of this method's conduction edges were within about 0.8 eV, as often high as low. MgO's was about 3 eV too low, and that of an oxide of Al and Ti 1.5 eV too high. So a change in the barrier for electrons between insulators was no better than predicting none.", "caveats": ["By our own rule, a cell is partly crystallised if its cations' strongest Bragg peak is over half a perfect crystal's. Glassy ones have 0.15 to 0.4 of it, and some lie between.", "The hybrid's gaps of these glasses can miss those of real films by about 2 eV either way. Silica's is 9.9 eV against a measured 8.9 (Afanas'ev and Stesmans, 2000), and MgO's barriers on GaN are 2.3 eV for holes and 0.1 for electrons, against a measured 1.2 and 2.8 (Supardan and colleagues, 2019)."], "quench_ps": 13.8, "partly_crystallised": false, "strongest_bragg_peak_of_the_cations": 0.302, "barriers_ev": {"electrons": 0.229, "holes": 0.195}, "r2scan_gap_at_one_k_point_ev": 0.787, "largest_force_left_ev_angstrom": 0.101, "structure_from_learned_potential": {"lattice_angstrom": [[9.228, 5.328, 0.0], [-9.228, 5.328, 0.0], [0.0, 0.0, 47.889]], "sites_fractional": [["Si", 0.9935, 0.4973, 0.5719], ["Si", 0.1643, 0.8268, 0.5732], ["Si", 0.9988, 0.997, 0.5734], ["Si", 0.1721, 0.3409, 0.5723], ["Si", 0.3419, 0.6718, 0.5722], ["Si", 0.3297, 0.1657, 0.5751], ["Si", 0.5039, 0.5051, 0.5732], ["Si", 0.6675, 0.8376, 0.5726], ["Si", 0.4986, 0.0024, 0.5736], ["Si", 0.66, 0.3324, 0.5728], ["Si", 0.8321, 0.6658, 0.5686], ["Si", 0.8333, 0.1676, 0.5728], ["C", 0.1669, 0.6634, 0.5596], ["C", 0.3296, 0.9992, 0.5605], ["C", 0.165, 0.167, 0.5605], ["C", 0.3383, 0.504, 0.5589], ["C", 0.5029, 0.8386, 0.5587], ["C", 0.495, 0.3329, 0.5599], ["C", 0.6667, 0.67, 0.5586], ["C", 0.8352, 0.0016, 0.5595], ["C", 0.6665, 0.1684, 0.5597], ["C", 0.8285, 0.4976, 0.5584], ["C", 0.0016, 0.8335, 0.5591], ["C", 0.0003, 0.3339, 0.5592], ["Si", 0.1671, 0.6662, 0.52], ["Si", 0.3326, 0.0001, 0.5205], ["Si", 0.1665, 0.1666, 0.5204], ["Si", 0.3343, 0.5006, 0.5197], ["Si", 0.5006, 0.8346, 0.5198], ["Si", 0.4983, 0.3327, 0.5203], ["Si", 0.6664, 0.6671, 0.5194], ["Si", 0.8338, 0.0005, 0.52], ["Si", 0.6665, 0.1668, 0.5202], ["Si", 0.8322, 0.4992, 0.5192], ["Si", 0.0005, 0.8337, 0.5195], ["Si", 0.0, 0.3332, 0.5198], ["C", 0.1667, 0.5, 0.5066], ["C", 0.3333, 0.8333, 0.5066], ["C", 0.1667, 1.0, 0.5066], ["C", 0.3333, 0.3333, 0.5066], ["C", 0.5, 0.6667, 0.5066], ["C", 0.5, 0.1667, 0.5066], ["C", 0.6667, 0.5, 0.5066], ["C", 0.8333, 0.8333, 0.5066], ["C", 0.6667, 1.0, 0.5066], ["C", 0.8333, 0.3333, 0.5066], ["C", 0.0, 0.6667, 0.5066], ["C", 0.0, 0.1667, 0.5066], ["Si", 0.1667, 0.5, 0.4671], ["Si", 0.3333, 0.8333, 0.4671], ["Si", 0.1667, 1.0, 0.4671], ["Si", 0.3333, 0.3333, 0.4671], ["Si", 0.5, 0.6667, 0.4671], ["Si", 0.5, 0.1667, 0.4671], ["Si", 0.6667, 0.5, 0.4671], ["Si", 0.8333, 0.8333, 0.4671], ["Si", 0.6667, 1.0, 0.4671], ["Si", 0.8333, 0.3333, 0.4671], ["Si", 0.0, 0.6667, 0.4671], ["Si", 0.0, 0.1667, 0.4671], ["C", 0.1667, 0.6667, 0.4539], ["C", 0.3333, 0.0, 0.4539], ["C", 0.1667, 0.1667, 0.4539], ["C", 0.3333, 0.5, 0.4539], ["C", 0.5, 0.8333, 0.4539], ["C", 0.5, 0.3333, 0.4539], ["C", 0.6667, 0.6667, 0.4539], ["C", 0.8333, 0.0, 0.4539], ["C", 0.6667, 0.1667, 0.4539], ["C", 0.8333, 0.5, 0.4539], ["C", 0.0, 0.8333, 0.4539], ["C", 0.0, 0.3333, 0.4539], ["Si", 0.1667, 0.6667, 0.4145], ["Si", 0.3333, 0.0, 0.4145], ["Si", 0.1667, 0.1667, 0.4145], ["Si", 0.3333, 0.5, 0.4145], ["Si", 0.5, 0.8333, 0.4145], ["Si", 0.5, 0.3333, 0.4145], ["Si", 0.6667, 0.6667, 0.4145], ["Si", 0.8333, 0.0, 0.4145], ["Si", 0.6667, 0.1667, 0.4145], ["Si", 0.8333, 0.5, 0.4145], ["Si", 0.0, 0.8333, 0.4145], ["Si", 0.0, 0.3333, 0.4145], ["C", 1.0, 0.5, 0.4015], ["C", 0.1667, 0.8333, 0.4015], ["C", 0.0, 0.0, 0.4015], ["C", 0.1667, 0.3333, 0.4015], ["C", 0.3333, 0.6667, 0.4015], ["C", 0.3333, 0.1667, 0.4015], ["C", 0.5, 0.5, 0.4015], ["C", 0.6667, 0.8333, 0.4015], ["C", 0.5, 1.0, 0.4015], ["C", 0.6667, 0.3333, 0.4015], ["C", 0.8333, 0.6667, 0.4015], ["C", 0.8333, 0.1667, 0.4015], ["Si", 1.0, 0.5, 0.3619], ["Si", 0.1667, 0.8333, 0.3619], ["Si", 0.0, 0.0, 0.3619], ["Si", 0.1667, 0.3333, 0.3619], ["Si", 0.3333, 0.6667, 0.3619], ["Si", 0.3333, 0.1667, 0.3619], ["Si", 0.5, 0.5, 0.3619], ["Si", 0.6667, 0.8333, 0.3619], ["Si", 0.5, 1.0, 0.3619], ["Si", 0.6667, 0.3333, 0.3619], ["Si", 0.8333, 0.6667, 0.3619], ["Si", 0.8333, 0.1667, 0.3619], ["C", 0.1667, 0.6667, 0.3488], ["C", 0.3333, 0.0, 0.3488], ["C", 0.1667, 0.1667, 0.3488], ["C", 0.3333, 0.5, 0.3488], ["C", 0.5, 0.8333, 0.3488], ["C", 0.5, 0.3333, 0.3488], ["C", 0.6667, 0.6667, 0.3488], ["C", 0.8333, 0.0, 0.3488], ["C", 0.6667, 0.1667, 0.3488], ["C", 0.8333, 0.5, 0.3488], ["C", 0.0, 0.8333, 0.3488], ["C", 0.0, 0.3333, 0.3488], ["H", 0.1667, 0.6667, 0.3264], ["H", 0.3333, 0.0, 0.3264], ["H", 0.1667, 0.1667, 0.3264], ["H", 0.3333, 0.5, 0.3264], ["H", 0.5, 0.8333, 0.3264], ["H", 0.5, 0.3333, 0.3264], ["H", 0.6667, 0.6667, 0.3264], ["H", 0.8333, 0.0, 0.3264], ["H", 0.6667, 0.1667, 0.3264], ["H", 0.8333, 0.5, 0.3264], ["H", 0.0, 0.8333, 0.3264], ["H", 0.0, 0.3333, 0.3264], ["Si", 0.0027, 0.5121, 0.9985], ["Si", 0.1694, 0.8415, 0.0003], ["Si", 0.0028, 0.0035, 0.0033], ["Si", 0.1523, 0.3278, 0.9996], ["Si", 0.3366, 0.6705, 0.998], ["Si", 0.332, 0.1725, 0.9966], ["Si", 0.5019, 0.5022, 0.9985], ["Si", 0.6685, 0.8338, 0.9995], ["Si", 0.4975, 0.0007, 0.9996], ["Si", 0.6734, 0.3423, 0.9964], ["Si", 0.8359, 0.6729, 0.998], ["Si", 0.8314, 0.1713, 0.0082], ["C", 0.1723, 0.6744, 0.0129], ["C", 0.3349, 0.0074, 0.0128], ["C", 0.1673, 0.1711, 0.0137], ["C", 0.3287, 0.4979, 0.011], ["C", 0.5022, 0.8355, 0.0128], ["C", 0.502, 0.336, 0.0115], ["C", 0.6673, 0.6685, 0.0128], ["C", 0.834, 0.0034, 0.0134], ["C", 0.664, 0.1694, 0.0129], ["C", 0.8349, 0.5068, 0.0125], ["C", 0.0001, 0.8354, 0.0138], ["C", 0.9964, 0.3394, 0.0142], ["Si", 0.1679, 0.6684, 0.0521], ["Si", 0.3336, 0.0015, 0.0521], ["Si", 0.1678, 0.1674, 0.0527], ["Si", 0.3327, 0.4995, 0.0515], ["Si", 0.4995, 0.8328, 0.0521], ["Si", 0.5005, 0.334, 0.0513], ["Si", 0.6663, 0.6658, 0.052], ["Si", 0.8334, 0.9997, 0.0536], ["Si", 0.6652, 0.1676, 0.053], ["Si", 0.8331, 0.5017, 0.0517], ["Si", 0.0, 0.8332, 0.0529], ["Si", 0.0003, 0.3355, 0.0535], ["C", 0.1667, 0.5, 0.0656], ["C", 0.3333, 0.8333, 0.0656], ["C", 0.1667, 1.0, 0.0656], ["C", 0.3333, 0.3333, 0.0656], ["C", 0.5, 0.6667, 0.0656], ["C", 0.5, 0.1667, 0.0656], ["C", 0.6667, 0.5, 0.0656], ["C", 0.8333, 0.8333, 0.0656], ["C", 0.6667, 1.0, 0.0656], ["C", 0.8333, 0.3333, 0.0656], ["C", 0.0, 0.6667, 0.0656], ["C", 0.0, 0.1667, 0.0656], ["Si", 0.1667, 0.5, 0.1052], ["Si", 0.3333, 0.8333, 0.1052], ["Si", 0.1667, 1.0, 0.1052], ["Si", 0.3333, 0.3333, 0.1052], ["Si", 0.5, 0.6667, 0.1052], ["Si", 0.5, 0.1667, 0.1052], ["Si", 0.6667, 0.5, 0.1052], ["Si", 0.8333, 0.8333, 0.1052], ["Si", 0.6667, 1.0, 0.1052], ["Si", 0.8333, 0.3333, 0.1052], ["Si", 0.0, 0.6667, 0.1052], ["Si", 0.0, 0.1667, 0.1052], ["C", 0.1667, 0.6667, 0.1183], ["C", 0.3333, 0.0, 0.1183], ["C", 0.1667, 0.1667, 0.1183], ["C", 0.3333, 0.5, 0.1183], ["C", 0.5, 0.8333, 0.1183], ["C", 0.5, 0.3333, 0.1183], ["C", 0.6667, 0.6667, 0.1183], ["C", 0.8333, 0.0, 0.1183], ["C", 0.6667, 0.1667, 0.1183], ["C", 0.8333, 0.5, 0.1183], ["C", 0.0, 0.8333, 0.1183], ["C", 0.0, 0.3333, 0.1183], ["Si", 0.1667, 0.6667, 0.1577], ["Si", 0.3333, 0.0, 0.1577], ["Si", 0.1667, 0.1667, 0.1577], ["Si", 0.3333, 0.5, 0.1577], ["Si", 0.5, 0.8333, 0.1577], ["Si", 0.5, 0.3333, 0.1577], ["Si", 0.6667, 0.6667, 0.1577], ["Si", 0.8333, 0.0, 0.1577], ["Si", 0.6667, 0.1667, 0.1577], ["Si", 0.8333, 0.5, 0.1577], ["Si", 0.0, 0.8333, 0.1577], ["Si", 0.0, 0.3333, 0.1577], ["C", 1.0, 0.5, 0.1708], ["C", 0.1667, 0.8333, 0.1708], ["C", 0.0, 0.0, 0.1708], ["C", 0.1667, 0.3333, 0.1708], ["C", 0.3333, 0.6667, 0.1708], ["C", 0.3333, 0.1667, 0.1708], ["C", 0.5, 0.5, 0.1708], ["C", 0.6667, 0.8333, 0.1708], ["C", 0.5, 1.0, 0.1708], ["C", 0.6667, 0.3333, 0.1708], ["C", 0.8333, 0.6667, 0.1708], ["C", 0.8333, 0.1667, 0.1708], ["Si", 1.0, 0.5, 0.2103], ["Si", 0.1667, 0.8333, 0.2103], ["Si", 0.0, 0.0, 0.2103], ["Si", 0.1667, 0.3333, 0.2103], ["Si", 0.3333, 0.6667, 0.2103], ["Si", 0.3333, 0.1667, 0.2103], ["Si", 0.5, 0.5, 0.2103], ["Si", 0.6667, 0.8333, 0.2103], ["Si", 0.5, 1.0, 0.2103], ["Si", 0.6667, 0.3333, 0.2103], ["Si", 0.8333, 0.6667, 0.2103], ["Si", 0.8333, 0.1667, 0.2103], ["C", 0.1667, 0.6667, 0.2235], ["C", 0.3333, 0.0, 0.2235], ["C", 0.1667, 0.1667, 0.2235], ["C", 0.3333, 0.5, 0.2235], ["C", 0.5, 0.8333, 0.2235], ["C", 0.5, 0.3333, 0.2235], ["C", 0.6667, 0.6667, 0.2235], ["C", 0.8333, 0.0, 0.2235], ["C", 0.6667, 0.1667, 0.2235], ["C", 0.8333, 0.5, 0.2235], ["C", 0.0, 0.8333, 0.2235], ["C", 0.0, 0.3333, 0.2235], ["H", 0.1667, 0.6667, 0.2458], ["H", 0.3333, 0.0, 0.2458], ["H", 0.1667, 0.1667, 0.2458], ["H", 0.3333, 0.5, 0.2458], ["H", 0.5, 0.8333, 0.2458], ["H", 0.5, 0.3333, 0.2458], ["H", 0.6667, 0.6667, 0.2458], ["H", 0.8333, 0.0, 0.2458], ["H", 0.6667, 0.1667, 0.2458], ["H", 0.8333, 0.5, 0.2458], ["H", 0.0, 0.8333, 0.2458], ["H", 0.0, 0.3333, 0.2458], ["Y", 0.5396, 0.8872, 0.6385], ["O", 0.7159, 0.4992, 0.6566], ["Y", 0.4856, 0.5642, 0.8137], ["N", 0.6929, 0.1057, 0.916], ["O", 0.4696, 0.2063, 0.8818], ["O", 0.3927, 0.7043, 0.7166], ["La", 0.1527, 0.3651, 0.694], ["O", 0.8289, 0.6098, 0.8496], ["O", 0.6491, 0.3351, 0.6065], ["O", 0.3298, 0.971, 0.8068], ["La", 0.9171, 0.9474, 0.6962], ["Y", 0.0862, 0.1671, 0.7593], ["O", 0.4289, 0.4777, 0.903], ["N", 0.6891, 0.34, 0.9617], ["La", 0.8879, 0.8341, 0.8347], ["La", 0.4687, 0.3661, 0.6415], ["O", 0.0255, 0.5498, 0.7088], ["O", 0.1725, 0.1884, 0.9102], ["N", 0.1151, 0.5259, 0.9037], ["Y", 0.6728, 0.3683, 0.8591], ["N", 0.6805, 0.7957, 0.8119], ["Y", 0.2944, 0.1635, 0.8103], ["O", 0.5045, 0.5072, 0.9642], ["La", 0.6343, 0.0968, 0.711], ["O", 0.9377, 0.7713, 0.7938], ["O", 0.0406, 0.3824, 0.6538], ["La", 0.9242, 0.3902, 0.7452], ["O", 0.4841, 0.3574, 0.8305], ["O", 0.5107, 0.5634, 0.768], ["N", 0.0194, 0.5224, 0.9643], ["Y", 0.7655, 0.7593, 0.7664], ["N", 0.4076, 0.4264, 0.6884], ["O", 0.9139, 0.1978, 0.7197], ["O", 0.8448, 0.6961, 0.9644], ["N", 0.9959, 0.7982, 0.673], ["O", 0.1009, 0.1448, 0.6699], ["N", 0.6984, 0.3427, 0.7226], ["Y", 0.2317, 0.7673, 0.703], ["O", 0.1706, 0.7066, 0.8511], ["O", 0.972, 0.4912, 0.6055], ["Y", 0.9891, 0.6177, 0.8821], ["O", 0.5643, 0.0067, 0.7644], ["O", 0.3605, 0.6827, 0.6059], ["O", 0.184, 0.0646, 0.8506], ["O", 0.3634, 0.6821, 0.8024], ["O", 0.147, 0.8011, 0.6071], ["La", 0.3371, 0.6314, 0.8802], ["O", 0.7214, 0.6617, 0.7216], ["O", 0.0816, 0.1805, 0.8041], ["N", 0.3014, 0.1776, 0.7626], ["O", 0.4965, 0.0058, 0.6071], ["Y", 0.3246, 0.6144, 0.7576], ["Y", 0.5463, 0.662, 0.6958], ["La", 0.0422, 0.3475, 0.8283], ["Y", 0.5352, 0.908, 0.8065], ["O", 0.021, 0.4675, 0.7922], ["O", 0.1067, 0.2969, 0.9667], ["O", 0.1847, 0.3576, 0.6062], ["La", 0.3179, 0.9519, 0.868], ["Y", 0.1709, 0.6006, 0.6304], ["Y", 0.2955, 0.3673, 0.9408], ["La", 0.5184, 0.1806, 0.9327], ["Y", 0.1866, 0.7038, 0.9387], ["La", 0.0836, 0.9867, 0.9392], ["Y", 0.3135, 0.2835, 0.8739], ["Y", 0.0271, 0.1841, 0.6303], ["O", 0.2157, 0.7537, 0.756], ["O", 0.6719, 0.839, 0.6064], ["O", 0.1712, 0.3971, 0.7448], ["O", 0.8187, 0.2763, 0.8514], ["La", 0.7316, 0.0351, 0.8763], ["O", 0.498, 0.0007, 0.966], ["N", 0.6995, 0.8288, 0.6663], ["O", 0.1668, 0.8577, 0.9666], ["O", 0.281, 0.4434, 0.8459], ["O", 0.3224, 0.1644, 0.6096], ["O", 0.3781, 0.002, 0.7128], ["La", 0.7893, 0.3162, 0.64], ["O", 0.666, 0.8079, 0.9025], ["N", 0.3029, 0.7887, 0.6588], ["O", 0.3752, 0.8323, 0.9078], ["La", 0.1249, 0.7146, 0.8026], ["O", 0.8399, 0.1703, 0.6071], ["Y", 0.3554, 0.9938, 0.758], ["La", 0.4894, 0.3675, 0.7336], ["La", 0.7988, 0.7398, 0.6325], ["O", 0.6896, 0.8422, 0.9662], ["O", 0.5245, 0.5235, 0.6072], ["La", 0.6821, 0.6099, 0.9278], ["O", 0.6427, 0.1015, 0.6633], ["O", 0.5222, 0.9466, 0.8514], ["O", 0.7682, 0.4628, 0.9011], ["O", 0.3542, 0.6837, 0.9639], ["O", 0.9951, 0.9836, 0.6079], ["O", 0.0846, 0.8157, 0.9067], ["La", 0.8997, 0.3466, 0.9331], ["La", 0.2153, 0.9485, 0.6449], ["N", 0.3117, 0.1747, 0.9613], ["Y", 0.5646, 0.8811, 0.936], ["Y", 0.8362, 0.5736, 0.6958], ["O", 0.919, 0.9523, 0.7458]]}, "structure_after_r2scan": {"lattice_angstrom": [[9.228, 5.328, 0.0], [-9.228, 5.328, 0.0], [0.0, 0.0, 47.889]], "sites_fractional": [["Si", 0.9957, 0.496, 0.5719], ["Si", 0.1654, 0.8249, 0.5736], ["Si", 0.9953, 0.993, 0.573], ["Si", 0.1718, 0.3402, 0.5721], ["Si", 0.3414, 0.6695, 0.572], ["Si", 0.3266, 0.1614, 0.575], ["Si", 0.5029, 0.5001, 0.5736], ["Si", 0.6665, 0.8365, 0.5725], ["Si", 0.4987, 0.9997, 0.5735], ["Si", 0.6587, 0.3272, 0.5726], ["Si", 0.8329, 0.6641, 0.5637], ["Si", 0.8351, 0.1652, 0.5725], ["C", 0.167, 0.662, 0.5595], ["C", 0.3294, 0.997, 0.5605], ["C", 0.1628, 0.1645, 0.5606], ["C", 0.3392, 0.5022, 0.5589], ["C", 0.5021, 0.836, 0.5585], ["C", 0.4942, 0.3294, 0.5601], ["C", 0.6667, 0.6675, 0.5591], ["C", 0.8337, 0.9986, 0.559], ["C", 0.6673, 0.1658, 0.5596], ["C", 0.8286, 0.4951, 0.5586], ["C", 0.0018, 0.8311, 0.5589], ["C", 0.0006, 0.333, 0.5589], ["Si", 0.1676, 0.6659, 0.5201], ["Si", 0.3328, 0.9995, 0.5207], ["Si", 0.1658, 0.1665, 0.5206], ["Si", 0.3344, 0.5, 0.5199], ["Si", 0.5006, 0.8345, 0.5198], ["Si", 0.4975, 0.3315, 0.5204], ["Si", 0.6657, 0.6667, 0.5189], ["Si", 0.8333, 0.0004, 0.5199], ["Si", 0.6663, 0.1659, 0.5202], ["Si", 0.8323, 0.4982, 0.5187], ["Si", 0.0013, 0.834, 0.5189], ["Si", 0.0004, 0.3332, 0.5199], ["C", 0.1667, 0.5, 0.5066], ["C", 0.3333, 0.8333, 0.5066], ["C", 0.1667, 1.0, 0.5066], ["C", 0.3333, 0.3333, 0.5066], ["C", 0.5, 0.6667, 0.5066], ["C", 0.5, 0.1667, 0.5066], ["C", 0.6667, 0.5, 0.5066], ["C", 0.8333, 0.8333, 0.5066], ["C", 0.6667, 1.0, 0.5066], ["C", 0.8333, 0.3333, 0.5066], ["C", 0.0, 0.6667, 0.5066], ["C", 0.0, 0.1667, 0.5066], ["Si", 0.1667, 0.5, 0.4671], ["Si", 0.3333, 0.8333, 0.4671], ["Si", 0.1667, 1.0, 0.4671], ["Si", 0.3333, 0.3333, 0.4671], ["Si", 0.5, 0.6667, 0.4671], ["Si", 0.5, 0.1667, 0.4671], ["Si", 0.6667, 0.5, 0.4671], ["Si", 0.8333, 0.8333, 0.4671], ["Si", 0.6667, 1.0, 0.4671], ["Si", 0.8333, 0.3333, 0.4671], ["Si", 0.0, 0.6667, 0.4671], ["Si", 0.0, 0.1667, 0.4671], ["C", 0.1667, 0.6667, 0.4539], ["C", 0.3333, 0.0, 0.4539], ["C", 0.1667, 0.1667, 0.4539], ["C", 0.3333, 0.5, 0.4539], ["C", 0.5, 0.8333, 0.4539], ["C", 0.5, 0.3333, 0.4539], ["C", 0.6667, 0.6667, 0.4539], ["C", 0.8333, 0.0, 0.4539], ["C", 0.6667, 0.1667, 0.4539], ["C", 0.8333, 0.5, 0.4539], ["C", 0.0, 0.8333, 0.4539], ["C", 0.0, 0.3333, 0.4539], ["Si", 0.1667, 0.6667, 0.4145], ["Si", 0.3333, 0.0, 0.4145], ["Si", 0.1667, 0.1667, 0.4145], ["Si", 0.3333, 0.5, 0.4145], ["Si", 0.5, 0.8333, 0.4145], ["Si", 0.5, 0.3333, 0.4145], ["Si", 0.6667, 0.6667, 0.4145], ["Si", 0.8333, 0.0, 0.4145], ["Si", 0.6667, 0.1667, 0.4145], ["Si", 0.8333, 0.5, 0.4145], ["Si", 0.0, 0.8333, 0.4145], ["Si", 0.0, 0.3333, 0.4145], ["C", 1.0, 0.5, 0.4015], ["C", 0.1667, 0.8333, 0.4015], ["C", 0.0, 0.0, 0.4015], ["C", 0.1667, 0.3333, 0.4015], ["C", 0.3333, 0.6667, 0.4015], ["C", 0.3333, 0.1667, 0.4015], ["C", 0.5, 0.5, 0.4015], ["C", 0.6667, 0.8333, 0.4015], ["C", 0.5, 1.0, 0.4015], ["C", 0.6667, 0.3333, 0.4015], ["C", 0.8333, 0.6667, 0.4015], ["C", 0.8333, 0.1667, 0.4015], ["Si", 1.0, 0.5, 0.3619], ["Si", 0.1667, 0.8333, 0.3619], ["Si", 0.0, 0.0, 0.3619], ["Si", 0.1667, 0.3333, 0.3619], ["Si", 0.3333, 0.6667, 0.3619], ["Si", 0.3333, 0.1667, 0.3619], ["Si", 0.5, 0.5, 0.3619], ["Si", 0.6667, 0.8333, 0.3619], ["Si", 0.5, 1.0, 0.3619], ["Si", 0.6667, 0.3333, 0.3619], ["Si", 0.8333, 0.6667, 0.3619], ["Si", 0.8333, 0.1667, 0.3619], ["C", 0.1667, 0.6667, 0.3488], ["C", 0.3333, 0.0, 0.3488], ["C", 0.1667, 0.1667, 0.3488], ["C", 0.3333, 0.5, 0.3488], ["C", 0.5, 0.8333, 0.3488], ["C", 0.5, 0.3333, 0.3488], ["C", 0.6667, 0.6667, 0.3488], ["C", 0.8333, 0.0, 0.3488], ["C", 0.6667, 0.1667, 0.3488], ["C", 0.8333, 0.5, 0.3488], ["C", 0.0, 0.8333, 0.3488], ["C", 0.0, 0.3333, 0.3488], ["H", 0.1667, 0.6667, 0.3264], ["H", 0.3333, 0.0, 0.3264], ["H", 0.1667, 0.1667, 0.3264], ["H", 0.3333, 0.5, 0.3264], ["H", 0.5, 0.8333, 0.3264], ["H", 0.5, 0.3333, 0.3264], ["H", 0.6667, 0.6667, 0.3264], ["H", 0.8333, 0.0, 0.3264], ["H", 0.6667, 0.1667, 0.3264], ["H", 0.8333, 0.5, 0.3264], ["H", 0.0, 0.8333, 0.3264], ["H", 0.0, 0.3333, 0.3264], ["Si", 0.9994, 0.5056, 0.9977], ["Si", 0.1718, 0.8358, 1.0], ["Si", 0.003, 0.003, 0.0089], ["Si", 0.1544, 0.3276, 0.9998], ["Si", 0.337, 0.6676, 0.9988], ["Si", 0.332, 0.1642, 0.9963], ["Si", 0.4978, 0.4978, 0.9985], ["Si", 0.6705, 0.8332, 0.0002], ["Si", 0.4986, 0.9963, 0.9995], ["Si", 0.6677, 0.3405, 0.9957], ["Si", 0.834, 0.6697, 0.998], ["Si", 0.832, 0.1702, 0.0081], ["C", 0.1696, 0.6687, 0.0127], ["C", 0.3353, 0.0019, 0.0127], ["C", 0.1688, 0.1694, 0.0136], ["C", 0.3283, 0.4959, 0.0117], ["C", 0.5032, 0.8333, 0.0132], ["C", 0.4985, 0.332, 0.0115], ["C", 0.666, 0.6654, 0.0125], ["C", 0.8346, 0.0025, 0.0146], ["C", 0.6643, 0.1685, 0.012], ["C", 0.8333, 0.5037, 0.012], ["C", 0.0013, 0.8344, 0.013], ["C", 0.9974, 0.337, 0.0141], ["Si", 0.1676, 0.6673, 0.0518], ["Si", 0.3342, 0.0004, 0.0519], ["Si", 0.1688, 0.168, 0.0532], ["Si", 0.3325, 0.4992, 0.0516], ["Si", 0.4994, 0.8321, 0.0522], ["Si", 0.5001, 0.3331, 0.0511], ["Si", 0.6653, 0.6645, 0.0519], ["Si", 0.8328, 0.9998, 0.0546], ["Si", 0.6656, 0.1679, 0.0527], ["Si", 0.8324, 0.5007, 0.0513], ["Si", 0.0004, 0.8325, 0.0532], ["Si", 0.0001, 0.3353, 0.0534], ["C", 0.1667, 0.5, 0.0656], ["C", 0.3333, 0.8333, 0.0656], ["C", 0.1667, 1.0, 0.0656], ["C", 0.3333, 0.3333, 0.0656], ["C", 0.5, 0.6667, 0.0656], ["C", 0.5, 0.1667, 0.0656], ["C", 0.6667, 0.5, 0.0656], ["C", 0.8333, 0.8333, 0.0656], ["C", 0.6667, 1.0, 0.0656], ["C", 0.8333, 0.3333, 0.0656], ["C", 0.0, 0.6667, 0.0656], ["C", 0.0, 0.1667, 0.0656], ["Si", 0.1667, 0.5, 0.1052], ["Si", 0.3333, 0.8333, 0.1052], ["Si", 0.1667, 1.0, 0.1052], ["Si", 0.3333, 0.3333, 0.1052], ["Si", 0.5, 0.6667, 0.1052], ["Si", 0.5, 0.1667, 0.1052], ["Si", 0.6667, 0.5, 0.1052], ["Si", 0.8333, 0.8333, 0.1052], ["Si", 0.6667, 1.0, 0.1052], ["Si", 0.8333, 0.3333, 0.1052], ["Si", 0.0, 0.6667, 0.1052], ["Si", 0.0, 0.1667, 0.1052], ["C", 0.1667, 0.6667, 0.1183], ["C", 0.3333, 0.0, 0.1183], ["C", 0.1667, 0.1667, 0.1183], ["C", 0.3333, 0.5, 0.1183], ["C", 0.5, 0.8333, 0.1183], ["C", 0.5, 0.3333, 0.1183], ["C", 0.6667, 0.6667, 0.1183], ["C", 0.8333, 0.0, 0.1183], ["C", 0.6667, 0.1667, 0.1183], ["C", 0.8333, 0.5, 0.1183], ["C", 0.0, 0.8333, 0.1183], ["C", 0.0, 0.3333, 0.1183], ["Si", 0.1667, 0.6667, 0.1577], ["Si", 0.3333, 0.0, 0.1577], ["Si", 0.1667, 0.1667, 0.1577], ["Si", 0.3333, 0.5, 0.1577], ["Si", 0.5, 0.8333, 0.1577], ["Si", 0.5, 0.3333, 0.1577], ["Si", 0.6667, 0.6667, 0.1577], ["Si", 0.8333, 0.0, 0.1577], ["Si", 0.6667, 0.1667, 0.1577], ["Si", 0.8333, 0.5, 0.1577], ["Si", 0.0, 0.8333, 0.1577], ["Si", 0.0, 0.3333, 0.1577], ["C", 1.0, 0.5, 0.1708], ["C", 0.1667, 0.8333, 0.1708], ["C", 0.0, 0.0, 0.1708], ["C", 0.1667, 0.3333, 0.1708], ["C", 0.3333, 0.6667, 0.1708], ["C", 0.3333, 0.1667, 0.1708], ["C", 0.5, 0.5, 0.1708], ["C", 0.6667, 0.8333, 0.1708], ["C", 0.5, 1.0, 0.1708], ["C", 0.6667, 0.3333, 0.1708], ["C", 0.8333, 0.6667, 0.1708], ["C", 0.8333, 0.1667, 0.1708], ["Si", 1.0, 0.5, 0.2103], ["Si", 0.1667, 0.8333, 0.2103], ["Si", 0.0, 0.0, 0.2103], ["Si", 0.1667, 0.3333, 0.2103], ["Si", 0.3333, 0.6667, 0.2103], ["Si", 0.3333, 0.1667, 0.2103], ["Si", 0.5, 0.5, 0.2103], ["Si", 0.6667, 0.8333, 0.2103], ["Si", 0.5, 1.0, 0.2103], ["Si", 0.6667, 0.3333, 0.2103], ["Si", 0.8333, 0.6667, 0.2103], ["Si", 0.8333, 0.1667, 0.2103], ["C", 0.1667, 0.6667, 0.2235], ["C", 0.3333, 0.0, 0.2235], ["C", 0.1667, 0.1667, 0.2235], ["C", 0.3333, 0.5, 0.2235], ["C", 0.5, 0.8333, 0.2235], ["C", 0.5, 0.3333, 0.2235], ["C", 0.6667, 0.6667, 0.2235], ["C", 0.8333, 0.0, 0.2235], ["C", 0.6667, 0.1667, 0.2235], ["C", 0.8333, 0.5, 0.2235], ["C", 0.0, 0.8333, 0.2235], ["C", 0.0, 0.3333, 0.2235], ["H", 0.1667, 0.6667, 0.2458], ["H", 0.3333, 0.0, 0.2458], ["H", 0.1667, 0.1667, 0.2458], ["H", 0.3333, 0.5, 0.2458], ["H", 0.5, 0.8333, 0.2458], ["H", 0.5, 0.3333, 0.2458], ["H", 0.6667, 0.6667, 0.2458], ["H", 0.8333, 0.0, 0.2458], ["H", 0.6667, 0.1667, 0.2458], ["H", 0.8333, 0.5, 0.2458], ["H", 0.0, 0.8333, 0.2458], ["H", 0.0, 0.3333, 0.2458], ["Y", 0.5276, 0.8701, 0.6378], ["O", 0.7185, 0.4796, 0.6564], ["Y", 0.4816, 0.5183, 0.8138], ["N", 0.6997, 0.0774, 0.9165], ["O", 0.4662, 0.16, 0.8813], ["O", 0.3445, 0.6181, 0.716], ["La", 0.1533, 0.3398, 0.6941], ["O", 0.8279, 0.5646, 0.8499], ["O", 0.6519, 0.3276, 0.6062], ["O", 0.331, 0.9274, 0.8083], ["La", 0.8997, 0.9263, 0.6969], ["Y", 0.087, 0.1236, 0.7621], ["O", 0.4406, 0.4252, 0.904], ["N", 0.6685, 0.3441, 0.9605], ["La", 0.8792, 0.7869, 0.8356], ["La", 0.474, 0.3456, 0.6409], ["O", 0.0114, 0.5232, 0.7107], ["O", 0.1579, 0.15, 0.9097], ["N", 0.126, 0.4908, 0.9057], ["Y", 0.6729, 0.327, 0.8588], ["N", 0.6744, 0.7481, 0.8123], ["Y", 0.2968, 0.1219, 0.8114], ["O", 0.4938, 0.498, 0.9643], ["La", 0.6285, 0.0708, 0.708], ["O", 0.9299, 0.7332, 0.7933], ["O", 0.0393, 0.3622, 0.6538], ["La", 0.9075, 0.3467, 0.744], ["O", 0.4848, 0.3146, 0.8306], ["O", 0.4966, 0.5197, 0.7677], ["N", 0.0073, 0.5012, 0.9633], ["Y", 0.757, 0.7243, 0.7667], ["N", 0.4064, 0.3954, 0.6868], ["O", 0.8918, 0.1637, 0.715], ["O", 0.85, 0.697, 0.9645], ["N", 0.9758, 0.7776, 0.673], ["O", 0.0912, 0.1155, 0.6692], ["N", 0.6874, 0.3107, 0.7232], ["Y", 0.2255, 0.7293, 0.7048], ["O", 0.1631, 0.654, 0.8501], ["O", 0.974, 0.4889, 0.6056], ["Y", 0.9905, 0.5694, 0.8818], ["O", 0.5682, 0.9621, 0.7663], ["O", 0.3594, 0.6795, 0.6056], ["O", 0.1811, 0.02, 0.8509], ["O", 0.3572, 0.6322, 0.8037], ["O", 0.1431, 0.7984, 0.6072], ["La", 0.3654, 0.608, 0.8827], ["O", 0.7097, 0.6341, 0.7217], ["O", 0.099, 0.1621, 0.8062], ["N", 0.3013, 0.1354, 0.764], ["O", 0.4983, 0.9999, 0.6068], ["Y", 0.2931, 0.5538, 0.7601], ["Y", 0.5318, 0.6283, 0.6967], ["La", 0.0621, 0.3352, 0.8291], ["Y", 0.5301, 0.8572, 0.8073], ["O", 0.0487, 0.4416, 0.7886], ["O", 0.1104, 0.2906, 0.9669], ["O", 0.1843, 0.361, 0.606], ["La", 0.3156, 0.9073, 0.8672], ["Y", 0.1708, 0.5771, 0.6307], ["Y", 0.2917, 0.3325, 0.94], ["La", 0.5251, 0.1563, 0.9313], ["Y", 0.1836, 0.6778, 0.9385], ["La", 0.071, 0.9445, 0.9375], ["Y", 0.3111, 0.2409, 0.8741], ["Y", 0.0382, 0.1737, 0.6293], ["O", 0.2221, 0.7235, 0.7569], ["O", 0.669, 0.8332, 0.6062], ["O", 0.1605, 0.3358, 0.7438], ["O", 0.831, 0.2517, 0.8512], ["La", 0.733, 0.0031, 0.8767], ["O", 0.5019, 0.9906, 0.9659], ["N", 0.6804, 0.8005, 0.6667], ["O", 0.1671, 0.8382, 0.9661], ["O", 0.2946, 0.4138, 0.8487], ["O", 0.3119, 0.1575, 0.6094], ["O", 0.3753, 0.9618, 0.7142], ["La", 0.7917, 0.3005, 0.6392], ["O", 0.6313, 0.7674, 0.901], ["N", 0.2936, 0.7645, 0.6599], ["O", 0.3708, 0.8063, 0.9083], ["La", 0.1199, 0.6814, 0.8023], ["O", 0.849, 0.1654, 0.6066], ["Y", 0.3668, 0.9593, 0.7593], ["La", 0.4774, 0.3305, 0.7338], ["La", 0.7829, 0.7245, 0.6332], ["O", 0.7093, 0.8594, 0.9677], ["O", 0.5297, 0.5175, 0.6074], ["La", 0.6848, 0.5441, 0.931], ["O", 0.6323, 0.0862, 0.6613], ["O", 0.5206, 0.8972, 0.8521], ["O", 0.7704, 0.4129, 0.9012], ["O", 0.3556, 0.679, 0.9649], ["O", 0.9848, 0.9696, 0.6071], ["O", 0.0722, 0.7719, 0.9067], ["La", 0.9211, 0.3144, 0.9337], ["La", 0.1963, 0.9231, 0.6479], ["N", 0.3035, 0.1515, 0.9612], ["Y", 0.5626, 0.8548, 0.9369], ["Y", 0.8285, 0.5522, 0.6961], ["O", 0.9064, 0.9213, 0.7468]]}, "definitions": "The barrier for holes is the channel's valence edge less the insulator's, and that for electrons is the insulator's conduction edge less the channel's. By our own rule, the glass's valence edge passes over one filled level for every 20 anions, which in oxides usually puts it 0.2 to 0.7 eV under the highest, and with nitrogen can put it further. Its conduction edge passes over up to as many empty levels that are spread over fewer than ten atoms.", "run_times": ["r²SCAN and HSE06 on the channel's crystal (8 atoms): 8 s on 16 vCPUs (Intel Xeon).", "melt, quench and vibrations of the glass with PET-MAD, 6 runs (95 atoms): 1,228 to 1,261 s each on 4 vCPUs (AMD EPYC).", "r²SCAN relaxation of the glass in the DFT code, 6 runs (95 atoms): 163 to 711 s each on 16 vCPUs (AMD EPYC, Intel Xeon).", "levels of the glass in the DFT code, once with HSE06 and twice with dielectric-dependent PBE0, 6 runs (95 atoms): 277 to 1,342 s each on 16 vCPUs (AMD EPYC, Intel Xeon).", "melt and quench of the insulator on the channel with PET-MAD, 10 runs (269 atoms): 788 to 1,867 s each on 16 vCPUs (AMD EPYC, Intel Xeon).", "r²SCAN relaxation of the stack in the DFT code, 10 runs (365 atoms): 252 to 620 s each on 16 vCPUs (AMD EPYC, Intel Xeon)."]}